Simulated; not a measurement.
{"formula": "GdZnIn", "space_group": "P6_3/mmc", "property": "optical response and colour of a metal", "method": {"name": "r²SCAN", "program": "dft", "known_error": "In our tests on 21 metals, its reflectance near 633 nm missed the measured one by 4 percentage points in the median, but by 19 to 28 in copper, TiN and AuAl₂, and in an earlier test by 38 in VN."}, "notes": ["The spectrum is that of independent particles, without local fields or spin–orbit coupling. The free electrons' damping isn't calculated, but taken as 0.1 eV. The transitions between bands are smeared by 0.1 eV, and their lifetimes, which would smooth peaks and dips, are left out.", "A reflectance is a flat surface's at normal incidence, and the colour is that of its mirror reflection in daylight. They and ε are means over polarisations. The film is free-standing and has that mean ε, and the sunlight is AM1.5G. The sphere is far smaller than the wavelength, and a value for a range is a mean over photon energy.", "These are the figures of the magnetic order that is given, and can change much with that order. The plasma energy and colour can be far off if the moments are false. r²SCAN misplaces the f levels of Gd, so the transitions from or to them are unreliable.", "The lowest plasmon is taken as the first energy at which ε₁ rises through zero with an ε₂ under 2, or under 5 if that zero is sharp. The strongest peak of energy loss can lie far higher. Over 8 eV ε₁ often grazes zero, so the plasmon can be many eV wide, and another zero could have counted. Its energy hasn't been tested against measurement.", "The remaining notes are on the crystal's structure and ground state.", "A real form can lie above another if it is made at high pressure or temperature. DFT can also misrank two forms, as r²SCAN puts rutile above anatase, and hcp Co above bcc.", "r²SCAN can choose the wrong magnetic order in a metal."], "structure": {"cell": {"a": 4.678, "c": 7.257}, "sites": [["Gd", "2a", 0, 0, 0], ["Zn", "2c", "1/3", "2/3", 0.25], ["In", "2d", "1/3", "2/3", 0.75]], "relaxed_in": "r²SCAN", "starting_structure": "a calculated one from the Materials Project"}, "values": {"unscreened_plasma_energy_of_free_electrons_eV": 4.25, "least_unscreened_plasma_energy_over_polarisations_eV": 3.52, "polarisation_of_plasmon_and_onset": "along c", "lowest_plasmon_eV": 12.87, "interband_onset_eV": null, "reflectance_percent": {"450 nm": 46, "550 nm": 49, "633 nm": 52, "650 nm": 53}, "permittivity_at_633_nm": {"ε1": 0.83, "ε2": 19}, "interband_ε2": {"0.5 eV": 22, "0.75 eV": 16, "1 eV": 18, "1.25 eV": 25, "1.5 eV": 22, "2 eV": 18, "3 eV": 13, "5 eV": 8.6}, "colour_CIELAB": {"L*": 76, "a*": 1, "b*": 4, "C*": 4}, "sunlight_absorbed_by_an_opaque_piece_percent": 47, "daylight_through_a_10_nm_film_percent": 27, "width_of_hyperbolic_range_eV": 0.07, "absorption_of_a_small_sphere_in_water_um2_per_um3": {"400 to 700 nm": 16, "700 to 1350 nm": 5.5}, "mean_interband_ε2_from_800_to_2500_nm": 20}, "ground_state": {"method": "r²SCAN", "program": "dft", "energy_above_hull_meV_per_atom": 30, "magnetic_order": "ferromagnetic"}, "notes_on_the_results": {"notes": ["The free electrons' plasma energy is 4.25 eV (3.5 across c and 5.4 along c). The plasmon is given for light polarised along c, where the crystal conducts best. That polarisation's ε₁ first rises through zero at 2.63 eV, but with an ε₂ of 12 that is too damped to count as a plasmon. The lowest zero that is sharp, or has little loss, is the plasmon at 12.87 eV.", "Up to 8 eV, the mean ε₂ of the transitions between bands has local peaks of 24 at 0.4 eV and 25 at 1.2 eV. For light polarised along c, the ε₂ of the transitions between bands is already over 1 at 0.3 eV, the lowest energy that is looked at, so no onset is given. A clear window, in which it stays under 1 just above the plasmon, is looked for only where the plasmon lies under 5 eV.", "At 633 nm, by axis, ε is 2.1 + 20i across c and −1.7 + 16i along c.", "The absorption of a small sphere of it in water has no strong, clear peak between 0.5 and 5 eV, but rises to 63 μm² per μm³ by 5 eV. The sphere's plasmon needs ε₁ near −3.5 and a small ε₂.", "From 0.89 eV to 0.96 eV the crystal is hyperbolic: ε₁ is negative for one polarisation and positive for another, and in both larger in size than ε₂. The loss matters least at 0.92 eV, where ε is 17 + 16i across c and −24 + 23i along c. Its lower end is set by the positive ε₁, and just beyond it ε is 15 + 15i across c. Its upper end is set by the negative ε₁, and just beyond it ε is −21 + 21i along c.", "The remaining notes are on the crystal's structure and ground state.", "The crystal lies 30 meV per atom above another structure of this formula, one from OQMD in space group P6_3mc."]}, "run_times": {"this_property": ["r²SCAN single point with independent-particle optics (6 atoms, 1,008 k-points, 64 empty bands, spin-polarised): 22 min on 4 vCPUs (AMD EPYC)."]}}